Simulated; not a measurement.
{"material": "P-6m2 WC(10-11) on Pm-3m ScPt(110)", "family": "joints between two conductors", "design": {"substrate": "ScPt", "film": "WC", "fit": 1}, "method": "One abrupt interface between two stoichiometric slabs in vacuum, at 0 K, with the film strained to the substrate. Indices are on the axes of each space group's standard setting. Each crystal was relaxed beforehand in r²SCAN+rVV10 in VASP. The learned potential PET-MAD ranked its faces and endings, and with D3 chose the arrangement, and but for magnetic metals and some other magnets set the film's thinning and inner displacements and each slab's far face, which DFT holds as they are. r²SCAN+rVV10 in our DFT code (PAW, 480 eV, dipole correction) relaxed up to 6 Å on each side of the interface, and the same atoms of each slab alone, for up to three pairs of endings. The values are those of the pair with the highest work of separation less the cost of its two cuts, which is the potential's less what the bare slabs gain in DFT.", "check_against_measurements": {"summary": "The works were compared with published values for 30 pairs. The 6 pairs of solid elements, whose values rest on estimated surface energies, were 0.27 J/m² off (root mean square), but the 24 of a metal on a carbide, nitride or boride, mostly measured as liquid drops and then raised by 28% (the median by which the solid metals' calculated surface energies exceed their liquids' measured surface tensions), were 1.3 J/m² too high on average, and their differences hardly beat predicting none (1.15 against 1.26 J/m²). The work functions of 41 faces, nearly all of elements, were 0.31 eV off, and 0.11 eV too low on average. Works between other compounds, and the distance, are unchecked. About a fifth of the library was added after this comparison: most of its magnets, ordered alloys and semimetals, every crystal of over 24 atoms, and those with Pr, Nd or a noble gas.", "properties": {"work of separation": {"bar": "missed, with an error in a change of 1.18 J/m², against a bar of 0.45 and 1.44 for predicting no change", "least_change_taken_as_resolved": "1.45 J/m²"}, "contact potential": {"bar": "missed, with an error in a change of 0.41 eV, against a bar of 0.30 and 0.82 for predicting no change", "least_change_taken_as_resolved": "0.45 eV"}}}, "warnings": ["Nothing tests how far the two crystals would react in time, or whether this interface could be grown. Other faces, endings or oxygen contents can give very different values."], "substrate": {"formula": "ScPt", "space_group": "Pm-3m", "lattice_lengths_A": [3.282, 3.282, 3.282], "face": "(110)", "cells_in_the_ending": 1, "outer_planes_before_relaxing": "ScPt, ScPt at 2.3 Å", "on_the_relaxed_bare_face": "each element's outermost atom lies at a depth of 0.0 Å for Sc and 0.3 Å for Pt", "bare_work_function_eV": 3.69}, "film": {"formula": "WC", "space_group": "P-6m2", "lattice_lengths_A": [2.905, 2.905, 2.833], "face": "(10-11)", "cells_in_the_ending": 1, "outer_planes_before_relaxing": "W, C at 0.3 Å, W at 1.9 Å, C at 2.2 Å", "on_the_relaxed_bare_face": "each element's outermost atom lies at a depth of 0.0 Å for W and 0.2 Å for C", "note": "The lattice lengths are the unstrained crystal's, and the bare levels the strained film's.", "bare_work_function_eV": 4.21}, "fit": "7 cells of WC(10-11) on 5 of ScPt(110), with [01-1-1] along [1-11], in 76.2 Å² and 148 atoms; the film is strained by +0.4% and −1.6% in the plane and +0.4% along its normal", "values": {"work_of_separation_J_per_m2": 3.29, "shortest_distance_across_A": 2.41, "contact_potential_eV": 0.52}, "standard_errors": {}, "definitions": {"work_of_separation_J_per_m2": "The energy to part the interface into two relaxed slabs, with the film still strained.", "shortest_distance_across_A": "The shortest distance between an atom of the substrate and one of the film.", "contact_potential_eV": "The film's work function less the substrate's, on the bare faces that join."}, "search": ["the learned potential PET-MAD, with D3's dispersion, relaxed 32 placings, and has a work of separation of 3.71 J/m² for this one", "ScPt ends, before relaxing and in one cell of its face, in ScPt, ScPt at 2.3 Å", "WC ends, before relaxing and in one cell of its face, in W, C at 0.3 Å, W at 1.9 Å, C at 2.2 Å"], "other_endings": [], "bonding": "shortest distance across 2.41 Å (C–Sc, the film's atom first); contacts within 1.17 times their covalent radii and 0.7 Å of both atoms' shortest: C–Sc 6.6 per nm² at 2.41–2.70 Å, W–Pt 13.1 per nm² at 2.65–3.18 Å, W–Sc 14.4 per nm² at 2.81–3.08 Å", "structure": {"cell_A": [[3.282, 4.642, 0.0], [-9.846, 9.283, 0.0], [0.0, 0.0, 38.4]], "symbols": "Sc Pt Sc Pt Sc Pt Sc Pt Sc Pt Sc Pt Sc Pt Sc Pt Sc Pt Sc Pt Sc Pt Sc Pt Sc Pt Sc Pt Sc Pt Sc Pt Sc Pt Sc Pt Sc Pt Sc Pt Sc Pt Sc Pt Sc Pt Sc Pt Sc Pt C W C W C W C W C W C W C W C W C W C W C W C W C W C W C W C W C W C W C W C W C W C W C W C W C W C W C W C W C W C W C W C W C W C W C W C W C W C W C W C W C W C W C W C W C W C W C W C W C W", "substrate_atoms": 50, "positions_from_the_learned_potential_A": [[-6.56, 9.27, 7.66], [-4.92, 11.59, 7.91], [-6.56, 11.59, 10.0], [-4.93, 9.27, 9.96], [-6.56, 9.28, 12.29], [-4.92, 11.6, 12.29], [-6.53, 11.75, 14.49], [-4.84, 9.52, 14.54], [-6.37, 9.49, 16.97], [-4.92, 11.86, 16.65], [-3.28, 4.63, 7.66], [-1.64, 6.95, 7.91], [-3.28, 6.95, 10.0], [-1.64, 4.63, 9.96], [-3.28, 4.64, 12.29], [-1.64, 6.96, 12.29], [-3.25, 7.03, 14.68], [-1.69, 4.38, 14.54], [-3.27, 4.51, 16.72], [-1.75, 7.08, 16.97], [-3.28, 9.27, 7.66], [-4.92, 6.95, 7.91], [-6.56, 6.95, 10.0], [-1.64, 9.27, 9.96], [-3.28, 9.28, 12.29], [-4.92, 6.96, 12.29], [-6.4, 7.14, 14.63], [-4.94, 4.73, 14.54], [-3.29, 9.6, 16.87], [-4.74, 6.95, 16.92], [-6.56, 13.92, 7.66], [-8.2, 11.59, 7.91], [-0.0, 2.31, 10.0], [-8.21, 9.27, 9.96], [0.0, 0.0, 12.29], [1.64, 2.32, 12.29], [-0.07, 2.16, 14.59], [-8.08, 9.39, 14.59], [0.04, 0.08, 17.03], [-8.05, 11.58, 16.68], [0.0, 4.63, 7.66], [-1.64, 2.31, 7.91], [-0.0, 6.95, 10.0], [1.64, 4.63, 9.96], [-0.0, 4.64, 12.29], [-1.64, 2.32, 12.29], [-0.19, 6.78, 14.6], [1.44, 4.5, 14.64], [-0.18, 4.17, 17.18], [-1.9, 2.0, 16.65], [-3.37, 4.19, 30.74], [-1.58, 3.02, 30.46], [0.43, 6.82, 28.89], [-3.39, 4.26, 28.6], [-1.86, 4.1, 26.99], [0.42, 6.86, 26.69], [-1.33, 2.06, 25.1], [-1.87, 4.15, 24.79], [-3.14, 3.33, 23.22], [-1.34, 2.1, 22.9], [-2.13, 5.28, 21.35], [-3.13, 3.4, 21.01], [-1.57, 3.31, 19.4], [0.18, 2.01, 19.15], [-5.71, 7.51, 30.74], [-3.92, 6.34, 30.46], [-5.2, 5.49, 28.89], [-5.74, 7.57, 28.6], [-4.2, 7.42, 26.99], [-5.21, 5.53, 26.69], [-3.68, 5.38, 25.1], [-4.22, 7.46, 24.79], [-5.51, 6.64, 23.22], [-3.69, 5.42, 22.91], [-4.52, 8.56, 21.35], [-5.53, 6.65, 21.02], [-3.98, 6.5, 19.55], [-2.13, 5.37, 19.19], [-8.06, 10.82, 30.74], [-6.27, 9.65, 30.46], [-7.54, 8.81, 28.89], [-8.08, 10.89, 28.6], [-6.54, 10.73, 26.99], [-7.56, 8.85, 26.69], [-6.02, 8.69, 25.1], [-6.56, 10.78, 24.79], [-7.85, 9.95, 23.19], [-6.05, 8.72, 22.89], [-6.87, 11.87, 21.29], [-7.87, 9.96, 20.95], [-6.35, 9.77, 19.36], [-4.53, 8.52, 19.17], [-0.56, 4.85, 30.74], [1.23, 3.69, 30.46], [-0.04, 2.84, 28.89], [-0.58, 4.92, 28.6], [0.96, 4.77, 26.99], [-0.05, 2.88, 26.69], [1.48, 2.72, 25.1], [0.94, 4.81, 24.79], [-0.33, 3.99, 23.21], [1.47, 2.76, 22.88], [0.68, 5.95, 21.32], [-0.33, 4.06, 21.0], [1.14, 3.94, 19.36], [-6.88, 11.86, 19.1], [-2.9, 8.17, 30.74], [-1.11, 7.0, 30.46], [-2.38, 6.16, 28.89], [-2.92, 8.24, 28.6], [-1.39, 8.08, 26.99], [-2.4, 6.19, 26.69], [-0.86, 6.04, 25.1], [-1.4, 8.13, 24.79], [-2.68, 7.31, 23.23], [-0.86, 6.09, 22.91], [-1.68, 9.24, 21.35], [-2.69, 7.36, 21.04], [-1.14, 7.23, 19.5], [0.66, 6.05, 19.13], [-5.24, 11.48, 30.74], [-3.45, 10.32, 30.46], [-4.73, 9.47, 28.89], [-5.27, 11.55, 28.6], [-7.01, 6.75, 26.99], [-4.74, 9.51, 26.69], [-3.21, 9.35, 25.1], [-7.03, 6.8, 24.79], [-5.04, 10.62, 23.2], [-3.23, 9.39, 22.91], [-7.34, 7.88, 21.31], [-5.06, 10.62, 20.97], [-3.52, 10.43, 19.42], [-1.65, 9.27, 19.17], [2.26, 5.52, 30.74], [-9.08, 8.99, 30.46], [-7.07, 12.79, 28.89], [2.24, 5.59, 28.6], [0.49, 0.79, 26.99], [-7.09, 12.83, 26.69], [-5.55, 12.67, 25.1], [0.47, 0.83, 24.79], [2.48, 4.65, 23.19], [-5.58, 12.7, 22.88], [0.19, 1.94, 21.31], [2.45, 4.69, 20.96], [-9.18, 9.15, 19.35], [-7.35, 7.82, 19.1]], "relaxed_positions_A": [[-6.56, 9.27, 7.66], [-4.92, 11.59, 7.91], [-6.56, 11.59, 10.0], [-4.93, 9.27, 9.96], [-6.56, 9.28, 12.29], [-4.92, 11.6, 12.29], [-6.54, 11.7, 14.5], [-4.82, 9.52, 14.56], [-6.39, 9.5, 16.97], [-4.94, 11.9, 16.7], [-3.28, 4.63, 7.66], [-1.64, 6.95, 7.91], [-3.28, 6.95, 10.0], [-1.64, 4.63, 9.96], [-3.28, 4.64, 12.29], [-1.64, 6.96, 12.29], [-3.25, 7.06, 14.73], [-1.68, 4.41, 14.54], [-3.25, 4.51, 16.73], [-1.74, 7.12, 17.05], [-3.28, 9.27, 7.66], [-4.92, 6.95, 7.91], [-6.56, 6.95, 10.0], [-1.64, 9.27, 9.96], [-3.28, 9.28, 12.29], [-4.92, 6.96, 12.29], [-6.39, 7.16, 14.65], [-4.9, 4.74, 14.56], [-3.3, 9.64, 16.88], [-4.74, 6.93, 16.99], [-6.56, 13.92, 7.66], [-8.2, 11.59, 7.91], [-0.0, 2.31, 10.0], [-8.21, 9.27, 9.96], [0.0, 0.0, 12.29], [1.64, 2.32, 12.29], [-0.06, 2.22, 14.6], [-8.17, 9.35, 14.57], [0.03, 0.08, 17.05], [-8.05, 11.59, 16.74], [0.0, 4.63, 7.66], [-1.64, 2.31, 7.91], [-0.0, 6.95, 10.0], [1.64, 4.63, 9.96], [0.0, 4.64, 12.29], [-1.64, 2.32, 12.29], [-0.17, 6.78, 14.64], [1.51, 4.52, 14.63], [-0.14, 4.19, 17.24], [-1.84, 2.06, 16.72], [-3.37, 4.16, 30.75], [-1.58, 3.0, 30.46], [0.42, 6.79, 28.9], [-3.4, 4.23, 28.6], [-1.86, 4.08, 27.0], [0.41, 6.83, 26.69], [-1.34, 2.03, 25.11], [-1.88, 4.12, 24.79], [-3.15, 3.31, 23.23], [-1.34, 2.08, 22.91], [-2.15, 5.27, 21.36], [-3.15, 3.39, 21.03], [-1.59, 3.33, 19.36], [0.16, 2.01, 19.19], [-5.72, 7.48, 30.75], [-3.93, 6.31, 30.46], [-5.2, 5.47, 28.9], [-5.74, 7.55, 28.6], [-4.2, 7.39, 27.0], [-5.22, 5.5, 26.69], [-3.68, 5.35, 25.11], [-4.22, 7.44, 24.79], [-5.51, 6.62, 23.23], [-3.7, 5.4, 22.93], [-4.52, 8.55, 21.36], [-5.53, 6.65, 21.04], [-3.98, 6.51, 19.59], [-2.16, 5.39, 19.23], [-8.06, 10.79, 30.75], [-6.27, 9.63, 30.46], [-7.55, 8.78, 28.9], [-8.08, 10.86, 28.6], [-6.55, 10.71, 27.0], [-7.56, 8.82, 26.69], [-6.02, 8.66, 25.11], [-6.57, 10.75, 24.79], [-7.86, 9.93, 23.2], [-6.06, 8.7, 22.91], [-6.88, 11.85, 21.3], [-7.89, 9.94, 20.97], [-6.36, 9.75, 19.37], [-4.54, 8.52, 19.19], [-0.56, 4.83, 30.75], [1.23, 3.66, 30.46], [-0.04, 2.81, 28.9], [-0.58, 4.9, 28.6], [0.95, 4.74, 27.0], [-0.06, 2.85, 26.69], [1.48, 2.7, 25.11], [0.94, 4.78, 24.79], [-0.33, 3.97, 23.21], [1.46, 2.74, 22.9], [0.67, 5.94, 21.32], [-0.35, 4.05, 21.01], [1.12, 3.94, 19.36], [-6.92, 11.85, 19.14], [-2.9, 8.14, 30.75], [-1.11, 6.97, 30.46], [-2.39, 6.13, 28.9], [-2.93, 8.21, 28.6], [-1.39, 8.05, 27.0], [-2.4, 6.17, 26.69], [-0.87, 6.01, 25.11], [-1.41, 8.1, 24.79], [-2.68, 7.29, 23.24], [-0.87, 6.07, 22.92], [-1.69, 9.23, 21.36], [-2.7, 7.35, 21.06], [-1.15, 7.24, 19.5], [0.63, 6.07, 19.18], [-5.25, 11.46, 30.75], [-3.46, 10.29, 30.46], [-4.73, 9.44, 28.9], [-5.27, 11.53, 28.6], [-7.02, 6.73, 27.0], [-4.75, 9.48, 26.69], [-3.21, 9.33, 25.11], [-7.04, 6.77, 24.79], [-5.04, 10.59, 23.21], [-3.24, 9.37, 22.93], [-7.35, 7.87, 21.32], [-5.07, 10.6, 21.0], [-3.51, 10.42, 19.44], [-1.64, 9.3, 19.2], [2.25, 5.49, 30.75], [-9.09, 8.96, 30.46], [-7.08, 12.76, 28.9], [2.23, 5.56, 28.6], [0.48, 0.76, 27.0], [-7.09, 12.8, 26.69], [-5.56, 12.64, 25.11], [0.47, 0.81, 24.79], [2.47, 4.63, 23.2], [-5.59, 12.68, 22.89], [0.18, 1.93, 21.31], [2.44, 4.67, 20.97], [-9.21, 9.13, 19.36], [-7.38, 7.82, 19.14]], "largest_force_eV_per_A": 0.033}, "run_times": ["structure search with the learned potential PET-MAD and D3 (148 atoms): 199 s on 16 vCPUs (AMD EPYC).", "r²SCAN+rVV10 relaxation of a slab in our DFT code, 3 runs (50 to 148 atoms): 27 to 616 s each on 16 vCPUs (AMD EPYC, Intel Xeon).", "r²SCAN+rVV10 single point of a slab in our DFT code (148 atoms): 201 s on 60 vCPUs (AMD EPYC).", "r²SCAN+rVV10 single point of a slab in our DFT code, 2 runs (50 to 98 atoms): 72 to 129 s each on 16 vCPUs (AMD EPYC)."]}